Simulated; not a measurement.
{"formula": "Ba3Sr3ZnIn2", "space_group": "P-62m", "property": "magnetic moments under pressure", "method": {"name": "r²SCAN, from cells of slightly less and more volume with the shape and atoms relaxed, at 0 K", "program": "dft", "known_error": "In our tests of r²SCAN on three strongly magnetic metals, the net moment's fall with pressure was within 12% of the measured one in two of them, but three times too small in YFe₂, and in 29 crystals whose d ln m/d ln V was 1 or more, another meta-GGA found no magnetic order in half, and typically differed by a factor of two in the rest."}, "notes": ["The remaining notes are on the crystal's structure and ground state.", "r²SCAN can give a metal moments that are too large, or that the real one lacks, and can choose the wrong order."], "values": {"log_moment_slope_with_log_volume": null, "hydrostatic_bulk_modulus_GPa": null}, "structure": {"cell": {"a": 9.71, "c": 4.651}, "sites": [["Ba", "3f", 0.2517, 0, 0], ["Sr", "3g", 0.5858, 0, 0.5], ["Zn", "1b", 0, 0, 0.5], ["In", "2c", "1/3", "2/3", 0]], "relaxed_in": "r²SCAN", "starting_structure": "a calculated one from the Alexandria database"}, "ground_state": {"method": "r²SCAN", "program": "dft", "energy_above_hull_meV_per_atom": 100, "magnetic_order": "ferromagnetic"}, "notes_on_the_results": {"notes": ["Under pressure the cell has a strain that costs next to nothing, so no slope is given."]}, "run_times": {"this_property": ["r²SCAN relaxation in a fixed cell, 3 runs (9 atoms, 275 k-points, spin-polarised): from 34 s to 81 s (both of those: 2 steps) on 16 vCPUs, summing to 2.5 min."]}}